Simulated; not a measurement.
{"formula": "Pb2O3", "space_group": "R-3", "property": "point defect", "of": {"defect": "F on O's site"}, "method": {"name": "r²SCAN+rVV10 supercell at one k-point, searched from several starting structures in PBEsol, corrected for its size, and set against HSE06's band edges", "program": "VASP 6.6.1, with our DFT code for the band edges and the permittivity, and pydefect 0.10.1 for the correction"}, "notes": ["Charges from +1 to −1 were calculated, in a supercell of 60 atoms whose images lie 10.6 Å apart. There, at one mean-value k-point, away from Γ, VASP relaxed eleven defect structures with PBEsol, and then, with r²SCAN+rVV10, the best at each charge that the defect held. A relaxation stops, often at its first step in the second functional, once it is predicted to gain under 4 meV more in the first or 8 meV in the second, and that gain is counted. One that runs out of steps may have up to 50 meV left. The size correction (after Kumagai and Oba) uses a static permittivity of 15.2 to 15.6 by axis.", "Only the nearest neighbours are listed, so longer bonds may be left out.", "The remaining notes are on the crystal's structure and ground state.", "The gap in r²SCAN+rVV10 is typically 20 to 30% too narrow, by our tests."], "caution": "Some of these results are doubtful; see the notes after them.", "structure": {"cell": {"a": 5.712, "c": 17.947}, "sites": [["Pb", "6c", 0, 0, 0.1242], ["Pb", "6c", 0, 0, 0.3381], ["O", "18f", 0.0082, 0.3648, 0.9338]], "relaxed_in": "r²SCAN+rVV10", "starting_structure": "a calculated one from the Open Quantum Materials Database"}, "values": {"host_band_gap_eV": 2.28, "stable_charges": [1, -1], "further_charges_may_be_stable": true, "transition_levels": [{"charges": "+1/-1", "above_valence_band_eV": 1.62, "below_conduction_band_eV": 0.66}], "formation_energy_with_fermi_level_at_valence_band_top_eV": {"+1": -0.47, "-1": 2.77}, "formation_energy_with_fermi_level_in_mid_gap_eV": 0.67, "growth_for_these_energies": {"chemical_potentials_from_elements_at_0_K_eV": {"F": -2.78, "O": -0.43}, "in_equilibrium_with": ["the phases into which the crystal would decompose, in its place", "solid PbO₂ from the Materials Project", "solid Pb₃O₄ from the Materials Project", "solid PbF₂ from the Materials Project"]}}, "ground_state": {"method": "r²SCAN+rVV10", "program": "our DFT code", "energy_above_hull_meV_per_atom": 38, "magnetic_order": "none"}, "notes_on_the_results": {"notes": ["Aligned by the mean electrostatic potential, HSE06's valence-band top lies 0.38 eV below r²SCAN+rVV10's, and its conduction-band bottom 0.23 eV above r²SCAN+rVV10's, whose gap is 1.66 eV with the supercell's settings. These values leave out spin–orbit coupling, which narrows the ground state's gap by 0.06 eV. Unless it is said below, a deep level stays put while those edges move, so its depth changes by that edge's shift.", "The level (+1/−1) takes more than one electron at once, but there the charge 0 lies 0.06 eV higher with its electron self-trapped (and its self-interaction taken out), so near that a negative U isn't shown.", "At a charge of +1, it has 3 Pb at 2.31 to 2.49 Å, where O had 3 Pb at 2.17 to 2.31 Å. At a charge of −1, it has 4 Pb at 2.35 to 2.71 Å and 1 O at 2.78 Å, where O had 3 Pb at 2.17 to 2.31 Å, and lies 0.7 Å off the site.", "By these energies the crystal can't form from O₂ at 1000 K and 1 bar (−1.10 eV for O), so, of the growths that its competing phases allow, the one that needs the least of that gas is taken, whether or not it is the best. These energies put the crystal 33 meV per atom above its competing phases of other formulas, so it is taken as level with them, which narrows the chemical potentials' range or fixes them.", "The following capture's numbers are only for information, and aren't settled, since one of its two states is never stable. At a charge of 0 the defect can capture a hole from the valence-band top, which frees 1.68 eV. The atoms then move, by 3.1 amu^½ Å in mass-weighted distance, and give 0.84 eV to phonons, so the emission peaks at 0.84 eV. Of that relaxation, 0.19 eV is the correction for the cell's size, mostly for the ions' polarisation beyond it. The motion and its forces are only those within the cell. By the forces that set off that motion, the phonons' mean energy is 49 meV, and so the Huang–Rhys factor is 17. That makes the band 0.48 eV wide at half its height in the cold, and 0.56 eV at 300 K. The two states' parabolas cross 0.21 eV up, which is the classical barrier to capture without light. Any error in HSE06's gap passes into these energies. This capture is at the level (+1/0), 1.68 eV above the valence-band top and 0.60 eV below the conduction-band bottom. That isn't among the levels above, since the state at a charge of 0 misses being stable by 0.06 eV where it comes nearest. In that state the electron traps itself. 28% of its orbital is on one Pb, with 52% in all on five O nearby. The Pb's 5 bonds to O, of 2.14 to 2.17 Å, lengthen by between 0.09 and 0.15 Å, its bond to F, of 2.38 Å, lengthens by 0.18 Å, and its 2 bonds to Pb, of 3.28 Å, lengthen by 0.02 Å.", "With the Fermi level at the valence-band top, the formation energy is 1.21 eV at a charge of 0. By these runs that charge is never stable.", "With the Fermi level less than 0.47 eV above the valence-band top its energy is below zero, so it would form until it had pushed the Fermi level back.", "The remaining notes are on the crystal's structure and ground state.", "The crystal lies 38 meV per atom above another structure of this formula, one from the Materials Project in space group P2_1/c."], "on_the_method": {"known_error": "Twenty donors' levels were 0.15 eV from measured ones on average, but the seven deeper than 0.1 eV were 0.4 off and the worst 1.4; formation energies were 0.5 eV off for Schottky and Frenkel pairs, nearly all in halides, and a like calculation of neutral oxygen vacancies was 0.8 eV off."}}, "run_times": {"this_property": ["Our DFT code, r²SCAN single point, 2 runs (10 atoms): 4 s (4×4×4 k-mesh) and 11 s (245 k-points) on 4 vCPUs (AMD EPYC).", "Our DFT code, r²SCAN single point with band energies, 4 runs (10 atoms): from 5 s (100 k-points, bands at 4 k-points) to 10 s (4×4×4 k-mesh, bands at 72 k-points) on 4 vCPUs (AMD EPYC), summing to 29 s.", "Our DFT code, HSE06 single point with band energies (10 atoms, 4×4×4 k-mesh, bands at 4 k-points): 57 s on 16 vCPUs (AMD EPYC).", "Our DFT code, r²SCAN DFPT Γ-point phonons, permittivity and Born charges with their ground state (10 atoms, 98 k-points, further k-points of its own for the field's response): 32 s on 16 vCPUs (AMD EPYC).", "pydefect, finite-size charge corrections, 19 runs: 2 to 3 s each on 4 vCPUs (AMD EPYC), summing to 49 s.", "Its runs, timed or not, include those on the perfect crystal, and any on an element, but not those behind its hull of competing phases."]}}